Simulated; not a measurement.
{"formula": "InLuO3", "space_group": "Ia-3", "property": "random alloy", "of": {"alloy": "(In1-xLux)2O3", "x": 0.5}, "method": {"name": "r²SCAN on a special quasirandom cell of 120 atoms, at 0 K and without the entropy of mixing; the gap is HSE06's without spin–orbit coupling, self-consistent on one k-point, plus what a dense mesh adds in the end members, and with degenerate band edges averaged", "program": "The DFT code, and icet 4.0 for the arrangement", "known_error": "In our tests on 31 oxides and halides of Zn, Cd, Ga, In, Ge, Sn or Sb, HSE06's gap was nearly always narrower than the measured one, by 0.55 eV on average."}, "notes": ["The distances are means over each shared site's 6 nearest atoms.", "In is spread evenly over 2 kinds of site, though real atoms may prefer one.", "The formation energy is relative to hcp Lu (ferromagnetic in r²SCAN, unlike the real metal; the moments lower it by about 25 meV per atom), tetragonal In and O₂ molecules.", "Coordinates of k are in the reciprocal axes of the conventional cell."], "caution": "Some of these results are doubtful; see the notes after them.", "structure": {"cell": {"a": 10.269}, "sites": [[{"In": 0.5, "Lu": 0.5}, "8a", 0, 0, 0], [{"In": 0.5, "Lu": 0.5}, "24d", 0.283, 0, 0.25], ["O", "48e", 0.0965, 0.1416, 0.6305]], "relaxed_in": "r²SCAN", "starting_structure": "one between the relaxed In2O3 and Lu2O3, both begun in the structure of In2O3, which is a measured one from the Crystallography Open Database"}, "values": {"band_gap_eV": 3.75, "band_gap_with_spin_orbit_eV": null, "gap_type": null, "bowing_at_this_x_eV": null, "end_members_gaps_in_this_structure_eV": {"In2O3": 2.6, "Lu2O3": 5.36}, "mixing_energy_meV_per_atom": 24.9, "interaction_parameter_eV_per_shared_site": 0.249, "formation_energy_eV_per_atom": -2.83, "density_g_per_cm3": 8.29, "volume_Å3_per_atom": 13.54, "volume_above_vegards_law_percent": 0.3, "mean_nearest_neighbour_distances_Å": {"In–O": 2.2, "Lu–O": 2.23}}, "ground_state": {"method": "r²SCAN", "program": "dft", "energy_above_hull_meV_per_atom": 25}, "notes_on_the_results": {"notes": ["The valence top has only 39% of its weight near k = (0.13, 0, 0), unlike an end member's, so the gap counts as neither direct nor indirect. It may be narrower in a larger cell.", "The gap with spin–orbit coupling has no value, since the coupling was calculated in r²SCAN, whose valence top here is probably Lu's 4f level, which HSE06 puts deeper.", "The bowing has no value, since a band edge is unlike the end members'. Taken as they stand, the gaps would give 0.91 eV.", "The structure is the supercell's average, in In2O3's symmetry, and the atoms lie up to 0.07 Å from its sites. A learned potential took the relaxation's first steps, and DFT finished it.", "Another structure of this formula, one built by analogy in space group P6_3cm, lies 8 meV per atom above the crystal."]}, "run_times": {"this_property": ["The learned potential PET-MAD, first guess at the structure, which DFT may not use, 2 runs (40 atoms): 12 to 16 s each on 4 vCPUs (Intel Xeon).", "r²SCAN single point, 4 runs (40 atoms): from 15 s (24 k-points) to 88 s (3×3×3 k-mesh, spin-polarised) on 4 vCPUs, summing to 3.0 min.", "r²SCAN single point (40 atoms, 5×5×5 k-mesh): 3 s on one H100 GPU.", "r²SCAN single point, 2 runs (40 atoms): 24 s (5×5×5 k-mesh) and 39 s (3×3×3 k-mesh, spin-polarised) on 16 vCPUs (AMD EPYC).", "r²SCAN relaxation (40 atoms, 3×3×3 k-mesh, 6 steps): 6 s on one H100 GPU.", "r²SCAN relaxation, 4 runs: from 29 s (40 atoms, 3×3×3 k-mesh, 2 steps) to 22 min (120 atoms, 2×2×2 k-mesh, 5 steps) on 16 vCPUs, summing to 24 min.", "r²SCAN single point with band energies (40 atoms, 3×3×3 k-mesh, bands at 25 k-points): 3 s on one H100 GPU.", "r²SCAN single point with band energies, 4 runs (40 atoms, bands at 2 k-points): from 14 s (3×3×3 k-mesh) to 29 s (3 k-points) on 4 vCPUs, summing to 84 s.", "r²SCAN single point with band energies, 2 runs: 29 s (40 atoms, 3×3×3 k-mesh, bands at 25 k-points) and 19 min (120 atoms, 1 k-point, bands at 13 k-points) on 16 vCPUs.", "The learned potential PET-MAD, relaxations of the shaken end members, with the choice of their supercell (120 atoms): 64 s on 4 vCPUs (Intel Xeon).", "HSE06 single point with band energies, 2 runs (40 atoms, 3×3×3 k-mesh, bands at 2 k-points): 2.2 to 4.2 min each on 32 vCPUs (Intel Xeon).", "HSE06 single point with band energies, 2 runs (40 atoms, 3 k-points, bands at 2 k-points): 4.5 to 9.5 min each on 16 vCPUs (Intel Xeon).", "icet and the learned potential PET-MAD, search for a special quasirandom structure, and its relaxation to start DFT from (120 atoms): 51 s on 4 vCPUs (Intel Xeon).", "r²SCAN+SOC single point with band energies, 2 runs (40 atoms, 3 k-points, bands at 2 k-points): 4.7 to 13 min each on 4 vCPUs (Intel Xeon).", "r²SCAN+SOC single point with band energies (120 atoms, 1 k-point, bands at 2 k-points): 3.0 h on 16 vCPUs (Intel Xeon).", "HSE06 single point with unfolded bands (120 atoms, 1 k-point, bands at 1 k-point): 22 min on 32 vCPUs (Intel Xeon).", "HSE06 single point with unfolded bands (120 atoms, 1 k-point, bands at 1 k-point): 38 min on 60 vCPUs (Intel Xeon).", "Together these used 118 vCPU-hours and 11 s of an H100.", "Its runs, timed or not, include those on its pure end members."]}}